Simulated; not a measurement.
{"formula": "KSrSmBr6", "space_group": "P-31c", "property": "effective masses", "method": {"name": "r²SCAN+rVV10 without spin–orbit coupling or phonons, as the bare bands' conductivity masses, averaged over each edge's carriers at 300 K", "program": "Our DFT code and BoltzTraP2 26.3.1"}, "notes": ["A carrier's mass is the harmonic mean over directions.", "The distance to the next band is the least at one k-point, among the states within 0.1 eV of the edge.", "Real 4f levels, which are left out, can lie within the gap, and then take the place of a band edge.", "The remaining notes are on the crystal's structure and ground state.", "Sm is calculated as trivalent, with its 4f electrons held in the core, so their moment and levels are left out. Its PAW file is pslibrary's, regenerated with an added f projector that was set by agreement with VASP.", "Sm's empty 4f level may really lie below the conduction band, and narrow the gap.", "The gap in r²SCAN+rVV10 is usually too narrow, unless a real 4f level lies inside it."], "caution": "Some of these results are doubtful; see the notes after them.", "values": {"electron_mass_mₑ": 3.9, "electron_masses_by_direction_mₑ": {"in the ab plane": 2.9, "along c": 14}, "electron_density_of_states_mass_mₑ": 6.9, "effective_density_of_conduction_states_at_300_K_per_cm3": 4.5e+20, "conduction_bottom_at": "M", "distance_to_the_next_conduction_band_eV": 0.0, "hole_mass_mₑ": 2.9, "hole_masses_by_direction_mₑ": {"in the ab plane": 10, "along c": 1.2}, "hole_density_of_states_mass_mₑ": 4.5, "effective_density_of_valence_states_at_300_K_per_cm3": 2.4e+20, "valence_top_at": "Γ", "distance_to_the_next_valence_band_eV": 0.01}, "structure": {"cell": {"a": 7.643, "c": 13.356}, "sites": [["K", "2b", 0, 0, 0], ["Sr", "2c", "1/3", "2/3", 0.25], ["Sm", "2d", "2/3", "1/3", 0.25], ["Br", "12i", 0.018, 0.3713, 0.6273]], "relaxed_in": "r²SCAN+rVV10", "starting_structure": "a calculated one from the Alexandria database"}, "ground_state": {"method": "r²SCAN+rVV10", "program": "our DFT code", "energy_above_hull_meV_per_atom": 52, "magnetic_order_without_4f_moments": "none"}, "notes_on_the_results": {"on_the_method": {"known_error": "We have no test on bands as narrow as its electrons', whose masses depend strongly on the functional, and whose real carriers often hop as small polarons."}}, "run_times": {"this_property": ["Our DFT code, r²SCAN+rVV10 single point with band energies, 5 runs (18 atoms, 18 k-points): from 11 s (bands at 12 k-points) to 79 s (bands at 320 k-points) on 16 vCPUs (Intel Xeon), summing to 4.2 min.", "Our DFT code, r²SCAN+rVV10 single point with band energies (18 atoms, 18 k-points, bands at 3 k-points): 25 s on 4 vCPUs (Intel Xeon).", "BoltzTraP2, band interpolation and Boltzmann transport (18 atoms, 16 bands, 325 irreducible k-points): 7 s on 4 vCPUs (AMD EPYC).", "Together these used 70 vCPU-minutes."]}}